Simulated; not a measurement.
{"formula": "RbBr", "space_group": "Fm-3m", "property": "the electronic and static permittivities, Born charges and optical vibrations at Γ", "method": {"name": "the dielectric response, starting from the crystal as relaxed in PBEsol", "program": "our DFT code", "run_in": "PBEsol", "as_run": ["Our DFT code calculated the response to a field and the vibrations at Γ by perturbation theory in PBEsol, for the relaxed crystal."], "by_quantity": ["birefringence: PBEsol, of the electrons alone, at long wavelengths; in size", "refractive index: PBEsol, of the electrons alone, at long wavelengths"], "in_general": "Perturbation theory gives the electronic permittivity and, except in most magnets, the Born charges. Where it can't take the ground state's functional, another stands in. Harmonic vibrations give the ions' part. Against measurements, r²SCAN's electronic permittivity was typically 5% off (HSE06's 2%), at worst 31% high or 66% low, and the top frequency 3%. Across 120 crystals, r²SCAN's static permittivity was typically 4% off below 20, and 21% above. Our DFT code gives the electrons' response and force constants. A repeat uses VASP. Our own scripts take slopes where runs give only forces or Berry phases, impose symmetry and sum rules, find the modes, and apply Gonze and Lee's formulas."}, "notes": ["Our DFT code calculated the response to a field and the vibrations at Γ by perturbation theory in PBEsol, for the relaxed crystal."], "structure": {"cell": {"a": 6.845}, "sites": [["Rb", "4a", 0, 0, 0], ["Br", "4b", 0.5, 0.5, 0.5]], "relaxed_in": "PBEsol", "starting_structure": "a measured one from the Crystallography Open Database"}, "values": {"electronic_permittivity": 2.59, "static_permittivity": 5.3, "refractive_index": 1.608, "birefringence": 0, "lowest_optical_vibration_at_Γ_in_cm⁻¹": 85, "highest_vibration_at_Γ_without_the_longitudinal_shift_in_cm⁻¹": 85, "highest_vibration_at_Γ_with_the_longitudinal_shift_in_cm⁻¹": 122}, "notes_on_the_results": {"notes": ["Electronic permittivity ε∞, with the ions held: 2.59. Well below the gap and above the vibrations, the mean gives a refractive index of 1.608.", "Born charges in e, as means over directions: Rb +1.16, Br −1.16.", "Static permittivity, with the ions free and the cell held: 5.32. The ions' part comes from the vibration at 85 cm⁻¹, whose kinetic energy is 52% Br and 48% Rb.", "Optical vibrations at Γ, without the longitudinal shift, in cm⁻¹: 85* (×3). Those marked * are infrared-active. With the field that a long polar wave brings, the highest frequency in any direction is 122 cm⁻¹."]}, "run_times": {"this_calculation": ["Our DFT code, PBEsol DFPT Γ-point phonons, permittivity and Born charges with their ground state (2 atoms, 5×5×5 k-mesh, 6×6×6 k-mesh for the field's response in a reduced basis): 6 s on 4 vCPUs (Intel Xeon)."]}}